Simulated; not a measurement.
{"formula": "Y2MnPt4Al3", "space_group": "P-4m2", "property": "relaxed structure and formation energy", "method": {"name": "r²SCAN", "program": "our DFT code", "known_error": "On magnetic metals in our tests, it missed measured formation enthalpies by 0.08 eV per atom and volumes by 2% on average. Its competing phases and elements may have used any of our builds. Put on one zero, their energies agreed within 0.13 meV per atom in nine of ten, but about one magnetic run in fifty ended in another state."}, "notes": ["A learned potential took the relaxation's first steps, and DFT finished it. No distortion of lower symmetry was looked for, except any that an order of spins or orbitals brings, so the crystal may be unstable against one.", "The values with spin–orbit coupling rest on a further run, with no atom moved and the spins started along c. All the others leave it out. In our tests on six compounds, our DFT code and VASP differed by 0.01 eV per atom on average in the coupling's effect on the formation energy.", "The hull is built from a list of measured and predicted phases of these elements, in the same method. Most of those were relaxed by a learned potential and then loosely by DFT, which in a few left the potential's cell as it was.", "In our tests the cohesive energies of 22 transition metals missed by 0.4 eV per atom on average, and a compound carries its elements' errors in proportion.", "The states at the Fermi level are averaged over about 0.1 eV.", "A label such as Pt1 counts that element's sites, in the structure's order.", "Our list of phases has no other structure of this formula, so none was compared.", "r²SCAN can give a metal moments that are too large, or that the real one lacks, and can choose the wrong order."], "values": {"formation_energy_eV_per_atom": -1.113, "energy_above_hull_meV_per_atom": 32, "cohesive_energy_eV_per_atom": 5.61, "band_gap_eV": 0.0, "states_at_fermi_level_per_eV_per_atom": 0.54, "unenhanced_sommerfeld_coefficient_mJ_per_K2_per_mol_of_atoms": 1.28, "density_g_per_cm3": 9.95, "volume_Å3_per_atom": 18.25, "magnetic_order": "antiferromagnetic", "kind_of_order_is_decided_in_this_method": true, "net_moment_μB_per_formula_unit": 0.0, "formation_energy_with_spin_orbit_eV_per_atom": -1.102, "band_gap_with_spin_orbit_eV": 0.0, "states_at_fermi_level_with_spin_orbit_per_eV_per_atom": 0.48, "dimensions_of_bonding": 3, "is_polar": false, "nearest_neighbours_Å": {"Pt–Al": 2.45, "Mn–Pt": 2.57, "Y–Pt": 3.13}, "neighbours": {"Y": "8 Pt (4 at 3.13 and 4 at 3.40 Å), 6 Al (4 at 3.18 and 2 at 3.39 Å) and 2 Mn at 3.39 Å", "Mn": "4 Pt at 2.57 Å, 4 Al at 2.91 Å and 4 Y at 3.39 Å [distorted cuboctahedron]", "Pt1 and Pt2": "4 Al at 2.49 Å, 4 Pt at 2.91 Å and 4 Y at 3.40 Å [distorted cuboctahedron]", "Pt3": "3 Al (1 at 2.45 and 2 at 2.57 Å), 2 Mn at 2.57 Å and 4 Y at 3.13 Å", "Al1": "4 Pt at 2.57 Å, 4 Mn at 2.91 Å and 4 Y at 3.39 Å [distorted cuboctahedron]", "Al2": "5 Pt (1 at 2.45 and 4 at 2.49 Å) and 4 Y at 3.18 Å"}, "lowest_mixture_of_other_formulas": [{"formula": "Y2Pt4Al3", "space_group": "Cmce", "share_of_atoms": 0.675, "formation_energy_eV_per_atom": -1.257, "structure_is_from": "Alexandria"}, {"formula": "Mn3Pt", "space_group": "I4/mmm", "share_of_atoms": 0.133, "formation_energy_eV_per_atom": -0.479, "structure_is_by_analogy": true}, {"formula": "Y3Pt5Al6", "space_group": "Immm", "share_of_atoms": 0.117, "formation_energy_eV_per_atom": -1.199, "structure_is_from": "our own calculations"}, {"formula": "YPtAl", "space_group": "Pnma", "share_of_atoms": 0.075, "formation_energy_eV_per_atom": -1.241, "structure_is_from": "the Materials Project"}], "energy_above_that_mixture_meV_per_atom": 32}, "structure": {"cell": {"a": 4.111, "c": 10.801}, "sites": [["Y", "2g", 0, 0.5, 0.2495], ["Mn", "1a", 0, 0, 0], ["Pt", "1c", 0.5, 0.5, 0.5], ["Pt", "1d", 0, 0, 0.5], ["Pt", "2g", 0, 0.5, 0.8573], ["Al", "1b", 0.5, 0.5, 0], ["Al", "2g", 0, 0.5, 0.6306]], "relaxed_in": "r²SCAN", "before_relaxation": {"source": "a calculated one from the Alexandria database", "space_group": "P-4m2", "cell": {"a": 4.102, "c": 10.971}, "sites": [["Y", "2g", 0, 0.5, 0.248], ["Mn", "1a", 0, 0, 0], ["Pt", "1c", 0.5, 0.5, 0.5], ["Pt", "1d", 0, 0, 0.5], ["Pt", "2g", 0, 0.5, 0.8563], ["Al", "1b", 0.5, 0.5, 0], ["Al", "2g", 0, 0.5, 0.6315]]}}, "notes_on_the_results": {"notes": ["The formation energy is relative to hcp Y (ferromagnetic in r²SCAN, unlike the real metal; the moments lower that metal by about 40 meV per Y atom), antiferromagnetic δ-Mn (lower in r²SCAN than its usual form), fcc Pt and fcc Al."]}, "run_times": {"relaxation_and_ground_state": ["The learned potential PET-OMat, first guess at the structure, which DFT may not use (10 atoms): 9 s on 4 vCPUs (AMD EPYC).", "Our DFT code, r²SCAN single point, 3 runs (10 atoms, spin-polarised): from 15 s (64 k-points) to 31 s (324 k-points, light settings) on 4 vCPUs (Intel Xeon), summing to 75 s.", "Our DFT code, r²SCAN single point, 8 runs (spin-polarised): from 14 s (20 atoms, 128 k-points, light settings) to 78 s (40 atoms, 81 k-points, light settings) on 16 vCPUs, summing to 4.3 min.", "Our DFT code, r²SCAN relaxation, 2 runs (spin-polarised): 25 s (10 atoms, 256 k-points, 6 steps) and 39 s (20 atoms, 100 k-points, 5 steps) on 16 vCPUs (Intel Xeon).", "Our DFT code, r²SCAN single point with band energies (20 atoms, 243 k-points, bands at 65 k-points, spin-polarised): 62 s on 16 vCPUs (Intel Xeon).", "Our DFT code, r²SCAN single point with density of states (20 atoms, 75 k-points, 600-point k-mesh for the density of states, spin-polarised): 70 s on 16 vCPUs (Intel Xeon).", "Our DFT code, r²SCAN+SOC single point with density of states (20 atoms, 75 k-points, 600-point k-mesh for the density of states): 1.7 min on 16 vCPUs (Intel Xeon).", "Together these used 2.6 vCPU-hours."]}}